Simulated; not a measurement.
{"formula": "Zr3V2Ga3", "space_group": "P6_3/mcm", "property": "electric field gradients and quadrupole couplings", "method": {"name": "r²SCAN", "program": "dft", "known_error": "In our tests on 74 crystals, none a known magnet or with a U, 83 quadrupole couplings lay typically 10% from the measured ones, but small ones can be far off, and in four salts with nearly degenerate d orbitals Fe's Mössbauer splittings were mostly 1.6 to 3 times too large."}, "notes": ["The gradients are for atoms at rest. Vzz is the tensor's principal value of largest size. A coupling is the size of eQVzz/h, for the isotope's tabulated quadrupole moment Q (Stone, IAEA, INDC(NDS)-0833, 2021).", "The remaining notes are on the crystal's structure and ground state.", "r²SCAN can give a metal moments that are too large, or that the real one lacks, and can choose the wrong order."], "caution": "Some of these results are doubtful; see the notes after them.", "values": {"sites": {"Zr": {"Vzz_1e21_V_per_m2": -5.99, "asymmetry": 0.21, "isotope": "91Zr", "quadrupole_coupling_size_MHz": 25.5, "highest_NQR_line_MHz": 7.58}, "V": {"Vzz_1e21_V_per_m2": -3.38, "asymmetry": 0.07, "isotope": "51V", "quadrupole_coupling_size_MHz": 4.24, "highest_NQR_line_MHz": 0.909}, "Ga": {"Vzz_1e21_V_per_m2": 5.88, "asymmetry": 0.13, "Vzz_axis": "along c", "isotope": "69Ga", "quadrupole_coupling_size_MHz": 24.3, "highest_NQR_line_MHz": 12.2}}}, "structure": {"cell": {"a": 7.868, "c": 5.329}, "sites": [["Zr", "6g", 0.2475, 0, 0.25], ["V", "4d", "1/3", "2/3", 0], ["Ga", "6g", 0.599, 0, 0.25]], "relaxed_in": "r²SCAN", "starting_structure": "a guess, made by putting other elements into a known structure and scaling its cell"}, "ground_state": {"method": "r²SCAN", "program": "dft", "energy_above_hull_meV_per_atom": 27, "magnetic_order": "antiferromagnetic"}, "notes_on_the_results": {"notes": ["By Löwdin's projections, Ga's p orbital along the axis of Vzz holds 0.81 electrons, and the two across it 0.95 each on average. These counts move charge from anions to cations, so they compare only between sites with like neighbours, and to about 0.03 electron. In our tests an imbalance of under 0.2 electron followed the gradient poorly.", "At Zr and V, a coarser mesh of k-points may change the gradient by up to a quarter, or by 0.04 × 10²¹ V/m² where it is small.", "The gradients are those of the magnetic state, whose order, uneven filling of the orbitals or slight distortion can give a site a gradient or an asymmetry that the structure's symmetry forbids. Where it makes a site's atoms differ, the largest is given. Vzz runs from +5.10 to +5.88 at Ga and from −5.99 to −4.56 at Zr. An NQR line leaves out the hyperfine field of that order, which would split it.", "The remaining notes are on the crystal's structure and ground state.", "In its magnetic order, a distortion shifts atoms by up to 0.03 Å, which is averaged out in the structure that is given."]}, "run_times": {"this_property": ["r²SCAN single point with electric field gradients, 2 runs (32 atoms, spin-polarised): 60 s (96 k-points) and 80 s (180 k-points) on 16 vCPUs (AMD EPYC).", "r²SCAN single point (32 atoms, 168 k-points, spin-polarised): 59 s on 16 vCPUs (AMD EPYC).", "Together these used 53 vCPU-minutes."]}}